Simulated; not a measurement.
{"material": "amorphous Al₅₉Ti₃₁Si₁₀ oxide", "family": "optical oxide films and glasses", "design": {"base": "Al", "second": "Ti", "second_percent": 31, "third": "Si", "third_percent": 10, "fourth": null, "fourth_percent": 0}, "nominal_atomic_percent": {"Al": 21.81, "O": 63.03, "Si": 3.7, "Ti": 11.46}, "method": "One cell of this glass, which learned potentials quenched from the melt and DFT then relaxed. One cell's values scatter about the glass's. Springs kept the hot anions from pairing. So fast a quench leaves more disorder than a real glass has, and the composition may really crystallise or unmix. VASP then calculated the cells in r²SCAN+rVV10 at one k-point, without spin. A cell counts as relaxed if no force is over 0.15 eV/Å. A learned potential proposes how the ions follow a strain or a field, and directions in which it slides are pinned. That can leave one cell's modulus a fifth too high. The moduli are Voigt's averages, an upper bound. Neighbours are counted within 1.32 times the cation's usual distance to its three nearest anions, and their means are over the cations. The mean bond length averages each kind of bond's median. The formation energy is from the elements' crystals and molecules, whose runs had their own cutoff and k-meshes, with no correction. The electrons' responses are plain r²SCAN's. The spectrum is of independent electrons on a finer mesh, with the empty bands raised by HSE06's shift. Tauc's line is fitted where α is 30,000 to 200,000 per cm, and no gap is given where it ends well below the cells' lowest transitions. The index is at 633 nm, from ε∞ in a finite field, with that spectrum's dispersion.", "check_against_measurements": {"summary": "Against measurements on dense films and bulk glasses of oxides and oxynitrides, this method's mean error, and its root-mean-square error in a change, were: density 1% low and 5% (45 cases); Young's modulus 18% low and 21% (29 cases); index 1% high and 3% (34 cases); dielectric constant κ 3% low and 37% (76 cases); Tauc gap 13% low and 23% (31 cases, and 1 with no value). Over amorphous materials of all sorts, they were 1% high and 2% for 50 bond lengths, and 1% high and 13% for 53 coordination numbers. No formation energy or thermal conductivity was compared.", "properties": {"density": {"bar": "met", "least_change_taken_as_resolved": "12%"}, "Young's modulus": {"bar": "missed, with an error in a change of 21% (23% among films), against a bar of 11% and 64% for predicting no change", "least_change_taken_as_resolved": "26%"}, "refractive index": {"bar": "missed, with an error in a change of 4.1% among films, against a bar of 3.5% and 19% for predicting no change", "least_change_taken_as_resolved": "7%"}, "dielectric constant κ": {"bar": "missed, with an error in a change of 37% (45% among films), against a bar of 15% and 90% for predicting no change", "least_change_taken_as_resolved": "57%"}, "Tauc gap": {"bar": "missed, with an error in a change of 23%, against a bar of 9% and 39% for predicting no change", "least_change_taken_as_resolved": "26%"}, "mean bond length": {"bar": "missed, with an error in a change of 2.7% among films, against a bar of 2% and 22% for predicting no change", "least_change_taken_as_resolved": "4%"}, "mean coordination number": {"bar": "missed, with an error in a change of 13% (15% among films), against a bar of 10% and 69% for predicting no change", "least_change_taken_as_resolved": "17%"}}}, "atoms_in_the_cell": {"Al": 22, "O": 63, "Si": 4, "Ti": 11}, "density_g_per_cm3": 2.998, "youngs_modulus_gpa": 90.026, "mean_coordination": 4.459, "mean_bond_length_angstrom": 1.795, "formation_energy_ev_per_atom": -3.188, "static_dielectric_constant": 9.237, "refractive_index": 1.79, "tauc_gap_ev": 4.317, "bulk_modulus_gpa": 69.782, "shear_modulus_gpa": 35.03, "electronic_dielectric_constant": 3.107, "hse06_gap_between_levels_at_gamma_ev": 4.194, "failures": [], "structure_from_the_learned_potential": {"cubic_cell_side_angstrom": 10.743, "positions_angstrom": {"Al": [[6.05, 3.544, 2.008], [10.16, 0.525, 6.872], [8.489, 2.546, 3.565], [2.75, 0.075, 8.081], [0.463, 8.925, 0.883], [7.206, 4.887, 10.018], [0.591, 8.989, 8.336], [8.066, 5.885, 6.55], [7.371, 0.888, 1.098], [5.855, 9.318, 5.449], [7.272, 1.187, 5.893], [5.654, 10.248, 9.648], [3.467, 9.751, 1.291], [10.437, 1.113, 1.566], [7.273, 6.354, 1.576], [3.132, 8.309, 9.942], [9.992, 0.256, 9.794], [10.246, 10.416, 3.756], [4.886, 1.143, 6.926], [10.677, 3.531, 5.567], [8.797, 8.968, 5.927], [7.533, 1.742, 8.909]], "O": [[0.42, 1.348, 10.562], [8.36, 6.559, 2.909], [6.524, 5.156, 6.126], [5.221, 7.473, 7.96], [4.282, 8.668, 5.407], [7.195, 2.559, 4.825], [5.942, 4.455, 3.473], [0.884, 3.624, 8.596], [0.233, 10.199, 2.092], [9.336, 1.043, 3.087], [2.306, 3.305, 0.364], [8.759, 7.102, 5.486], [2.277, 9.883, 4.046], [9.005, 0.631, 0.524], [2.921, 0.601, 1.116], [6.613, 1.725, 7.453], [4.344, 9.155, 2.738], [3.728, 4.825, 5.04], [4.668, 2.659, 1.574], [1.975, 4.706, 2.816], [10.636, 9.375, 9.983], [0.837, 2.362, 2.156], [8.988, 0.818, 8.511], [8.12, 6.281, 10.702], [3.026, 1.679, 8.819], [1.583, 2.589, 5.648], [0.828, 0.241, 8.055], [9.743, 3.571, 4.133], [1.149, 5.574, 0.097], [5.702, 4.896, 9.142], [6.583, 4.802, 0.955], [9.908, 4.541, 1.3], [1.169, 4.936, 5.722], [0.124, 6.597, 3.872], [10.071, 5.362, 9.176], [7.417, 2.406, 2.062], [5.772, 0.302, 5.596], [4.482, 2.818, 6.328], [2.77, 7.28, 3.826], [2.406, 9.179, 8.625], [0.904, 7.189, 8.409], [4.684, 10.694, 8.256], [3.289, 6.591, 9.706], [9.499, 8.87, 4.15], [7.752, 6.723, 8.056], [6.569, 0.994, 10.207], [8.097, 3.444, 9.285], [2.202, 8.65, 0.709], [2.971, 4.959, 7.803], [6.466, 10.311, 1.726], [6.895, 9.083, 9.243], [3.18, 0.482, 6.402], [9.355, 4.713, 6.723], [6.164, 7.651, 1.645], [10.319, 7.5, 1.209], [4.445, 9.344, 10.603], [8.618, 0.09, 5.818], [7.078, 8.769, 6.627], [6.674, 8.92, 3.976], [10.075, 9.241, 7.101], [3.162, 1.696, 3.699], [0.33, 0.351, 5.172], [10.013, 2.392, 6.85]], "Si": [[9.38, 7.195, 3.941], [6.06, 8.978, 2.506], [6.773, 8.001, 8.085], [3.365, 8.727, 4.117]], "Ti": [[5.637, 4.005, 5.14], [0.931, 4.101, 1.506], [1.745, 5.842, 4.197], [2.86, 3.855, 6.233], [4.456, 5.907, 8.474], [2.165, 0.854, 4.954], [9.723, 3.794, 8.221], [1.4, 5.638, 9.009], [9.973, 6.035, 0.259], [1.693, 2.358, 9.682], [3.022, 2.15, 1.946]]}}, "structure_relaxed_by_dft": {"cubic_cell_side_angstrom": 10.746, "positions_angstrom": {"Al": [[6.044, 3.535, 2.011], [10.17, 0.523, 6.866], [8.498, 2.551, 3.567], [2.757, 0.074, 8.079], [0.458, 8.927, 0.879], [7.201, 4.872, 10.023], [0.59, 9.004, 8.345], [8.108, 5.879, 6.564], [7.366, 0.891, 1.097], [5.855, 9.317, 5.459], [7.276, 1.184, 5.893], [5.653, 10.245, 9.642], [3.462, 9.743, 1.292], [10.447, 1.124, 1.57], [7.268, 6.347, 1.569], [3.132, 8.304, 9.943], [9.996, 0.278, 9.804], [10.262, 10.421, 3.753], [4.882, 1.146, 6.922], [10.675, 3.558, 5.568], [8.8, 8.975, 5.938], [7.52, 1.748, 8.913]], "O": [[0.423, 1.363, 10.572], [8.35, 6.561, 2.904], [6.584, 5.135, 6.129], [5.229, 7.457, 7.972], [4.277, 8.669, 5.414], [7.215, 2.556, 4.832], [5.926, 4.433, 3.481], [0.883, 3.608, 8.588], [0.23, 10.205, 2.085], [9.358, 1.054, 3.097], [2.302, 3.3, 0.361], [8.769, 7.107, 5.492], [2.274, 9.908, 4.043], [9.006, 0.651, 0.53], [2.902, 0.588, 1.131], [6.613, 1.727, 7.449], [4.343, 9.156, 2.741], [3.763, 4.854, 5.071], [4.668, 2.654, 1.541], [1.988, 4.704, 2.827], [10.637, 9.399, 9.989], [0.849, 2.362, 2.167], [9.0, 0.858, 8.522], [8.116, 6.268, 10.699], [3.047, 1.672, 8.831], [1.585, 2.613, 5.636], [0.835, 0.254, 8.06], [9.744, 3.594, 4.126], [1.148, 5.56, 0.093], [5.699, 4.894, 9.147], [6.584, 4.789, 0.958], [9.906, 4.525, 1.292], [1.176, 4.957, 5.718], [0.102, 6.599, 3.85], [10.064, 5.322, 9.179], [7.414, 2.401, 2.074], [5.776, 0.301, 5.594], [4.483, 2.821, 6.327], [2.75, 7.297, 3.824], [2.408, 9.179, 8.625], [0.888, 7.2, 8.447], [4.691, 10.685, 8.242], [3.289, 6.585, 9.729], [9.501, 8.881, 4.153], [7.777, 6.725, 8.061], [6.564, 0.986, 10.205], [8.09, 3.443, 9.282], [2.195, 8.645, 0.703], [2.948, 4.962, 7.819], [6.47, 10.319, 1.739], [6.9, 9.084, 9.246], [3.174, 0.501, 6.398], [9.406, 4.708, 6.721], [6.166, 7.653, 1.638], [10.318, 7.494, 1.187], [4.438, 9.355, 10.6], [8.621, 0.086, 5.836], [7.082, 8.766, 6.631], [6.672, 8.91, 3.987], [10.086, 9.248, 7.105], [3.168, 1.732, 3.703], [0.331, 0.358, 5.177], [10.023, 2.388, 6.829]], "Si": [[9.362, 7.208, 3.939], [6.062, 8.977, 2.512], [6.782, 7.993, 8.088], [3.36, 8.743, 4.121]], "Ti": [[5.66, 4.001, 5.156], [0.931, 4.103, 1.514], [1.717, 5.862, 4.185], [2.866, 3.881, 6.228], [4.44, 5.902, 8.492], [2.159, 0.882, 4.95], [9.728, 3.749, 8.218], [1.38, 5.628, 9.011], [9.966, 6.023, 0.245], [1.702, 2.352, 9.68], [3.025, 2.146, 1.936]]}}, "run_times": ["melt and quench on the learned potential PET-MAD-S 1.6 (with VASP's single points, to correct its pressure), 6 runs (100 to 103 atoms): 3,008 to 3,181 s each on 4 vCPUs (Intel Xeon).", "r²SCAN+rVV10 relaxation in VASP, 6 runs (100 to 103 atoms): 377 to 1,950 s each on 16 vCPUs (AMD EPYC, Intel Xeon).", "r²SCAN response to a field in VASP, 4 runs (100 to 103 atoms): 650 to 1,334 s each on 16 vCPUs (AMD EPYC, Intel Xeon).", "r²SCAN+rVV10 force constants in VASP, 4 runs (100 to 103 atoms): 459 to 745 s each on 16 vCPUs (AMD EPYC, Intel Xeon).", "r²SCAN+rVV10 elastic constants in VASP, 6 runs (100 to 103 atoms): 640 to 1,030 s each on 16 vCPUs (AMD EPYC, Intel Xeon).", "HSE06 levels in VASP, 4 runs (100 to 103 atoms): 133 to 236 s each on 16 vCPUs (AMD EPYC, Intel Xeon).", "r²SCAN optical spectrum in VASP, 4 runs (100 to 103 atoms): 321 to 636 s each on 16 vCPUs (Intel Xeon)."]}